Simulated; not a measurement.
{"property": "capture of carriers at a defect's level", "host": "3C-SiC", "formula": "SiC", "space_group": "F-43m", "defect": "Cl on a site of C", "symbol": "Cl_C", "level": "(+2/+1)", "series": ["Capture at the levels of Cl_C in 3C-SiC", "Capture at the (+2/+1) level of Cl_C in 3C-SiC, alone and with a neighbouring defect", "Capture at the (+2/+1) level of defects on a site of C in 3C-SiC", "Capture at the (+2/+1) level of Cl on a group-IV site, in several hosts"], "method": "Every value is calculated by DFT, and not measured, in our plane-wave PAW DFT code. Each is under its method's name: the screened hybrid HSE06; DD-r²SCAN, which is r²SCAN with a share of 1/ε∞ = 0.153 of unscreened exact exchange; the middle-range hybrid HISS; or plain r²SCAN, whose gap is too narrow. The cell has 216 sites, on r²SCAN's lattice, with a shifted 2×2×2 k-mesh and smooth cutoffs centred on 390 eV (HSE06, DD-r²SCAN, HISS and r²SCAN). Each charge's start came from a search of many sites, shapes and spins in r²SCAN and HSE06, on an earlier build. HSE06 relaxed those starts. To find two states that a downhill path joins, one charge's structure is then given the other charge and relaxed. Each method relaxed both states at those spins, and followed each along the line through the minima, with closed shells kept unpolarised. Lower electronic states were searched for at both minima's structures, and not at the other points. The points take a looser SCF tolerance than the default, which moved a test's energy by under 0.2 meV. Where the carrier leaves its orbital on the defect, the difference of the two curves is extended as a straight line. Levels have Kumagai and Oba's correction (Phys. Rev. B 89, 195205), and count from that method's own band edges. The ions beyond the cell are added, as a second vibration that a point charge displaces, to the relaxation energies, Huang–Rhys factors, light, barriers and cross-sections. Cross-sections follow Alkauskas, Yan and Van de Walle (Phys. Rev. B 90, 075202), on each method's anharmonic curves. All take HSE06's electron–phonon coupling with the bands within 26 meV of the edge, uncorrected for the cell's charge, and a point charge's Sommerfeld factor at HSE06's harmonic mean mass. That analysis is by our own code. There is no spin–orbit coupling, dispersion term, vibrational entropy or narrowing of the gap by vibrations.", "lab_check": {"result": "This kind missed most of the marks that were set before it was compared with measurements. Only its levels passed. The figures are HSE06's, mostly for Si, Ge and GaN, and no gate oxide or silicon nitride was checked.", "levels": "Passed in HSE06 and DD-r²SCAN, and missed in the other two. 55 of 57 were found, and missed by 0.13 eV on average (10% of the gap), and by up to 0.67. DD-r²SCAN's missed by 0.13, HISS's by 0.18 and r²SCAN's by 0.28. Differences within a host missed by 0.14 eV, which is 90% of their mean size, though those over 0.2 eV had the right sign in 93% of pairs. The only three in oxides (Ga₂O₃ and ZnO) were all about 0.4 eV too shallow (34 to 71% of their depth). HSE06's gaps of GaN and AlN are 8% too narrow, and the other hybrids' 5 to 16% too wide. Oxides' gaps may be further off.", "relaxation_energies": "Missed. 20 were too large by 0.17 eV on average (53% of the measured mean), as an offset and not a factor, and the other hybrids' were larger still. In GaN about 0.07 eV of that comes from how the measured ones are defined. Changes within a host were good to 28%, and those over 0.1 eV had the right sign in 96% of pairs. Ten phonon energies were 37% too low, largely as they leave out the ions beyond the cell.", "light": "Missed. All 16 energies were too low, by 0.45 eV on average (17%; DD-r²SCAN's missed by 12% and HISS's by 11%) and by up to 1.3 in ZnO, though changes over 0.2 eV within a host all had the right sign. Ten widths in GaN were within 11% on average, but their order was unreliable.", "cross_sections": "Missed badly. 30 of 44 got a value. The 16 that release under three times their relaxation energy were off by a median factor of 10, and by up to 10⁵. The other 14 were off by a median factor of about 6,000, and by up to 10¹⁰ or more, nearly all too low, as were all 7 at attractive centres.", "barriers": "Missed. The cross-sections' own had a value for only 11, which missed by 0.02 eV on average, or as much as their size. Of the 16 classical barriers on the curves, 8 were under 0.1 eV, and the rest were 0.12 to 2.3 eV. So a high barrier or a small cross-section here doesn't show that the real capture is slow."}, "known_error": "A random sample, of 69 levels of 25 defects, was repeated in HSE06 in a cell about twice as large, at one k-point. In gaps over 2 eV the levels moved by 0.3% of the gap on average, the relaxation energies by 1.5% of their mean and the barriers by 5% of theirs. In narrower gaps those were 1.3%, 7% and 27%, the last mostly in a few cases. Cross-sections typically moved under twofold, but at worst by over 10⁵ (in Ge). By the later, fuller set of those repeats, about one in nine distances between the minima, and one in seven Huang–Rhys factors, moved by 10% or more. Searching 26 crossings in all coordinates changed their barriers by about 20% of their mean, and lowered 5 by over 0.1 eV. In a small cell, VASP's HSE06 repeated 172 sums of the two relaxation energies to 0.3% of their mean in the wider gaps, and to 0.5% in the narrower. In one more it ended in another electronic state, and was 55% higher. A barrier that rests on an extended curve is rough. Searching 61 defects again, with three times the random moves, found a lower state at 7 of their 183 stable charges (4%).", "definitions": "Q is the mass-weighted distance along the straight line from the higher charge's minimum (x = 0) to the lower's (x = 1). A charge's relaxation energy is its energy at the other's structure above its own minimum. Its phonon energy is from the cell's curvature along Q about that minimum, and its Huang–Rhys factor counts the phonons in its relaxation. A barrier on the curves is the least classical energy at which the two states meet, with the carrier at its band's edge. Tunnelling or a crossing off the line can make a real activation energy far lower, and a repulsive centre's field adds to it. Marcus's is (released − λ)²/4λ, for the mean relaxation energy λ, where the two are within twofold. A capture is inverted if it releases more than the final charge's relaxation energy. Light's energies are vertical ones, between the level and that band's edge. They're given where they lie in the gap and both charges keep the carrier on the defect, and don't show that it glows. A width is at half height, for a Gaussian. It takes one vibration along the line for all those in the cell, and so is narrower than they would give wherever soft and stiff ones both take part. A cross-section is for direct capture by many phonons alone, into one final structure, and is the coefficient over √(3kT/m), with the density-of-states mass. It leaves out capture through excited or hydrogen-like states, other vibrations, Auger capture and light, so a real one can be far larger. The carrier is taken to be in its band, though many oxides trap holes by themselves. A host's atom between the sites, with an empty site beside it, has sometimes just swung aside by about 1 Å, with its bonds whole. A small v is a vacancy.", "band_gap_eV": {"HSE06": 2.23, "DD-r²SCAN": 2.6, "HISS": 2.75, "r²SCAN": 1.72}, "level_above_valence_band_eV": {"HSE06": 1.76, "DD-r²SCAN": 1.99, "HISS": 2.26, "r²SCAN": 1.3}, "distance_between_the_minima_u½Å": {"HSE06": 0.27, "DD-r²SCAN": 0.28, "HISS": 0.28, "r²SCAN": 0.27}, "longest_move_of_an_atom_Å": {"HSE06": 0.02, "DD-r²SCAN": 0.02, "HISS": 0.02, "r²SCAN": 0.02}, "part_of_each_relaxation_energy_from_ions_beyond_the_cell_eV": 0.08, "states": [{"charge": 2, "net_spin_μB": 1, "structure_in_HSE06": "One Cl lies on a 4-fold site of C, with 4 Si at 2.31 Å.", "relaxation_energy_eV": {"HSE06": 0.12, "DD-r²SCAN": 0.13, "HISS": 0.13, "r²SCAN": 0.12}, "phonon_energy_meV": {"HSE06": 69, "DD-r²SCAN": 69, "HISS": 71, "r²SCAN": 68}, "Huang_Rhys_factor": {"HSE06": 1.3, "DD-r²SCAN": 1.3, "HISS": 1.3, "r²SCAN": 1.3}}, {"charge": 1, "net_spin_μB": 0, "structure_in_HSE06": "One Cl lies on a 4-fold site of C, with 4 Si at 2.32 to 2.33 Å.", "relaxation_energy_eV": {"HSE06": 0.12, "DD-r²SCAN": 0.12, "HISS": 0.12, "r²SCAN": 0.12}, "phonon_energy_meV": {"HSE06": 67, "DD-r²SCAN": 67, "HISS": 69, "r²SCAN": 66}, "Huang_Rhys_factor": {"HSE06": 1.2, "DD-r²SCAN": 1.3, "HISS": 1.3, "r²SCAN": 1.2}}], "electron_capture": {"reaction": "Cl_C(+2) + e⁻ → Cl_C(+1)", "centre": "attractive", "energy_released_eV": {"HSE06": 0.46, "DD-r²SCAN": 0.61, "HISS": 0.49, "r²SCAN": 0.42}, "Marcus's_barrier_eV": {"HSE06": 0.24, "DD-r²SCAN": 0.47, "HISS": 0.27, "r²SCAN": 0.19}, "emitted_light_eV": {"HSE06": 0.34, "DD-r²SCAN": 0.48, "HISS": 0.37, "r²SCAN": 0.31}, "its_width_at_0_K_eV": {"HSE06": 0.26, "DD-r²SCAN": 0.26, "HISS": 0.26}, "absorbed_light_that_frees_the_carrier_eV": {"HSE06": 0.59, "DD-r²SCAN": 0.73, "HISS": 0.62, "r²SCAN": 0.55}, "no_cross_section": "No usable electron–phonon coupling was obtained."}, "hole_capture": {"reaction": "Cl_C(+1) + h⁺ → Cl_C(+2)", "centre": "repulsive", "energy_released_eV": {"HSE06": 1.76, "DD-r²SCAN": 1.99, "HISS": 2.26, "r²SCAN": 1.3}, "barrier_on_the_curves_eV": {"HSE06": "over 2.5", "DD-r²SCAN": "over 2.5", "HISS": "over 2.5", "r²SCAN": "over 2.5"}, "Marcus's_barrier_eV": {"HSE06": "over 2.5", "DD-r²SCAN": "over 2.5", "HISS": "over 2.5", "r²SCAN": "over 2.5"}, "emitted_light_eV": {"HSE06": 1.64, "DD-r²SCAN": 1.87, "HISS": 2.14, "r²SCAN": 1.18}, "its_width_at_0_K_eV": {"HSE06": 0.27, "DD-r²SCAN": 0.27, "HISS": 0.27, "r²SCAN": 0.26}, "absorbed_light_that_frees_the_carrier_eV": {"HSE06": 1.88, "DD-r²SCAN": 2.12, "HISS": 2.39, "r²SCAN": 1.42}, "no_cross_section": "No usable electron–phonon coupling was obtained."}, "agreement_between_methods": {"the_level_lies": {"in the gap's upper half": "HSE06, DD-r²SCAN, HISS and r²SCAN"}, "the_lower_barrier_on_the_curves_is": {"the electron's": "HSE06, DD-r²SCAN, HISS and r²SCAN"}, "the_electron's_capture_is": {"inverted": "HSE06, DD-r²SCAN, HISS and r²SCAN"}, "the_hole's_capture_is": {"inverted": "HSE06, DD-r²SCAN, HISS and r²SCAN"}, "range_of_λ_among_the_hybrids_as_percent_of_its_mean": 3}, "atoms_in_HSE06": {"orbital_that_takes_the_carrier": "By Löwdin's projections at x = 0.5 and one k-point, which can make like atoms differ, it has 7% on Si4 (mostly p), 7% on Si3 (mostly p), 7% on Si2 (mostly p) and 6% on Si1 (mostly p), and 17% on the half of the atoms that is furthest from the defect.", "bonds_and_near_distances_that_change_most_Å_from_+2_to_+1": ["Si3–Cl1 2.308 → 2.326", "Si4–Cl1 2.308 → 2.326", "Si2–Cl1 2.308 → 2.325", "Si1–Cl1 2.308 → 2.325", "C2–Si6 1.915 → 1.909", "C1–Si5 1.915 → 1.909"], "columns": "atom | place at x = 0, in Å from the defect's middle | move to x = 1, in Å | moments at x = 0 and 1, in μB | Bader charges likewise", "nearest_atoms": ["Cl1 | 0.00 0.00 0.00 | 0.00 0.00 0.00 | 0.02 0.00 | -0.91 -0.90", "Si1 | -1.33 1.33 1.33 | -0.01 0.01 0.01 | 0.05 0.00 | 2.79 2.75", "Si2 | 1.33 -1.33 1.33 | 0.01 -0.01 0.01 | 0.05 0.00 | 2.79 2.75", "Si3 | -1.33 -1.33 -1.33 | -0.01 -0.01 -0.01 | 0.05 0.00 | 2.79 2.75", "Si4 | 1.33 1.33 -1.33 | 0.01 0.01 -0.01 | 0.05 0.00 | 2.79 2.75", "C1 | -0.01 2.20 -2.20 | 0.00 0.00 0.00 | 0.01 0.00 | -2.87 -2.88", "C2 | 2.20 0.01 2.20 | 0.00 0.00 0.00 | 0.01 0.00 | -2.87 -2.88", "Si5 | 1.10 3.31 -3.31 | 0.00 -0.01 0.01 | 0.01 0.00 | 2.85 2.84", "Si6 | 3.31 -1.10 3.31 | -0.01 0.00 -0.01 | 0.01 0.00 | 2.85 2.84"]}, "curves_in_HSE06": {"columns": "x | Q in u½Å | the cell's energy in eV above its own minimum, of Cl_C(+2) | of Cl_C(+1). Brackets mark a point that the curve leaves out, as one charge's electrons are changing their state there or before it, and a dash one that wasn't obtained.", "points": ["-7.88 | -2.13 | 2.530 | (2.944)", "-5.79 | -1.57 | 1.400 | (1.811)", "-3.79 | -1.02 | 0.600 | 0.901", "-1.83 | -0.49 | 0.140 | 0.315", "0.00 | 0.00 | 0.000 | 0.039", "0.50 | 0.14 | 0.010 | 0.010", "1.00 | 0.27 | 0.042 | 0.000", "2.88 | 0.78 | 0.347 | 0.141", "4.88 | 1.32 | 0.999 | 0.601", "6.92 | 1.87 | 2.006 | 1.402", "9.05 | 2.45 | 3.430 | 2.601"]}, "host_crystal": {"primitive_cell_Å": ["2.1783 -2.1783 0.0000", "-2.1783 0.0000 -2.1783", "2.1783 2.1783 0.0000"], "supercell_matrix": [[-3, 0, 3], [-3, 0, -3], [-3, -6, -3]], "nearest_image_Å": 13.1, "means_over_directions_in_r²SCAN": {"optical_permittivity": 6.55, "static_permittivity": 9.86, "mean_longitudinal_optical_phonon_meV": 121}, "masses_of_one_band_and_valley_in_HSE06": {"electron": {"density_of_states": 0.32, "harmonic_mean": 0.28}, "hole": {"density_of_states": 1.7, "harmonic_mean": 0.46}}}, "run_times": ["HSE06 relaxation and search for lower electronic states in our DFT code, 3 runs (216 atoms): 29 to 35 s each on one H100.", "HSE06 in our DFT code: both charges' relaxations, the points of both curves, and the searches for lower electronic states (216 atoms): 208 s on one H100.", "HSE06 relaxation of the perfect supercell, and band edges in the primitive cell, in our DFT code (216 atoms): 14 s on one H200.", "HSE06 electron–phonon couplings with the band edges in our DFT code (216 atoms): 133 s on one H100.", "DD-r²SCAN in our DFT code: both charges' relaxations, the points of both curves, and the searches for lower electronic states (216 atoms): 266 s on one H100.", "DD-r²SCAN relaxation of the perfect supercell, and band edges in the primitive cell, in our DFT code (216 atoms): 19 s on one H200.", "HISS in our DFT code: both charges' relaxations, the points of both curves, and the searches for lower electronic states (216 atoms): 253 s on one H100.", "HISS relaxation of the perfect supercell, and band edges in the primitive cell, in our DFT code (216 atoms): 27 s on one H200.", "r²SCAN in our DFT code: both charges' relaxations, the points of both curves, and the searches for lower electronic states (216 atoms): 1,142 s on 32 vCPUs (AMD EPYC 9755).", "r²SCAN relaxation of the perfect supercell, and band edges in the primitive cell, in our DFT code (216 atoms): 22 s on 32 vCPUs (AMD EPYC)."]}